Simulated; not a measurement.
{"formula": "BiCuSnTe3", "space_group": "P2_1/m", "property": "orbital make-up of the electronic states", "method": {"name": "r²SCAN+rVV10, with Löwdin's projections of the states", "program": "our DFT code", "known_error": "In our tests on 61 crystals, our DFT code and VASP agreed within 0.05 eV on a centre and 1 point on a share nine times in ten, but another choice of orbitals often changes a share by 10 to 60% of itself, and typically moves a centre by 0.1 eV, or by 0.3 for an early metal's d and 0.7 for a metal's p."}, "notes": ["Our DFT code projects the states on free atoms' orbitals, made orthogonal by Löwdin's method, and our own script averages over energy, so counts and shares are approximate.", "A shell's centre is the mean energy of the middle 80% of its filled states, over all its element's atoms, and its marks are the means around their 10% and 90% points. Its count includes its share of the bonds, so a formally empty shell has one too.", "Energies are from the Fermi level, and states are counted down to −12 eV, or −17 for Bi 6s, Bi 6p, Sn 5s, Sn 5p, Te 5s and Te 5p. A shell may have gaps between its marks, so its centre is a mean and needn't be a level. Weight in a distant band can pull a mark far out, and the centre too.", "Densities of states are of both spins, and are converged to about 5%, except beside narrow peaks and in dips. Those at the Fermi level are averaged over about 0.1 eV, so beside a steep edge they take in its tail.", "The rest of the states lies in shells that aren't named, such as most elements' outer s, or in no orbital, as between the atoms. Most metals' empty p shells aren't projected on, so their neighbours' counts and shares take in part of that weight.", "These states are calculated without spin–orbit coupling, which would split Bi 6p, Sn 5p and Te 5p.", "The remaining notes are on the crystal's structure and ground state.", "r²SCAN+rVV10 puts Cu's and Ag's filled d levels too high, so such a compound's gap is typically 0.6 to 1.1 eV too narrow, and can close."], "values": {"filled_shells": {"Bi 6s": {"electrons_per_atom": 2.0, "centre_eV": -11.45, "lower_mark_eV": -13.5, "upper_mark_eV": -5.5}, "Bi 6p": {"electrons_per_atom": 2.6, "centre_eV": null, "lower_mark_eV": null, "upper_mark_eV": -1.8}, "Cu 3d": {"electrons_per_atom": 9.8, "centre_eV": -2.6, "lower_mark_eV": -3.8, "upper_mark_eV": -1.6}, "Sn 5s": {"electrons_per_atom": 1.9, "centre_eV": -6.63, "lower_mark_eV": -9.6, "upper_mark_eV": -1.7}, "Sn 5p": {"electrons_per_atom": 2.0, "centre_eV": null, "lower_mark_eV": null, "upper_mark_eV": -1.4}, "Te 5s": {"electrons_per_atom": 1.8, "centre_eV": -11.54, "lower_mark_eV": -12.9, "upper_mark_eV": -7.6}, "Te 5p": {"electrons_per_atom": 4.4, "centre_eV": -3.06, "lower_mark_eV": -5.8, "upper_mark_eV": -1.1}}, "states_at_the_fermi_level_per_eV_per_atom": 0.27, "mean_states_per_eV_per_atom_in_ranges_from_the_fermi_level": {"−1.5 to 0 eV": 0.44, "−0.3 to 0 eV": 0.17, "0 to 0.3 eV": 0.23, "0 to 1.5 eV": 0.41}, "shares_at_the_fermi_level_percent": {"Te 5p": 29, "Bi 6p": 24, "Sn 5p": 24, "Cu 3d": 14, "Te 5s": 4, "Sn 5s": 1, "the rest": 3}, "states_at_the_fermi_level_per_eV_per_atom_of_its_element": {"Bi 6s": 0.005, "Bi 6p": 0.39, "Cu 3d": 0.23, "Sn 5s": 0.015, "Sn 5p": 0.38, "Te 5s": 0.023, "Te 5p": 0.16}}, "structure": {"cell": {"a": 9.102, "b": 4.321, "c": 9.613, "beta": 103.94}, "sites": [["Bi", "2e", 0.1595, 0.25, 0.1647], ["Cu", "2e", 0.5697, 0.25, 0.5161], ["Sn", "2e", 0.6647, 0.25, 0.1851], ["Te", "2e", 0.0753, 0.25, 0.815], ["Te", "2e", 0.2757, 0.25, 0.4875], ["Te", "2e", 0.5902, 0.25, 0.8613]], "relaxed_in": "r²SCAN+rVV10", "starting_structure": "a calculated one from the Alexandria database"}, "ground_state": {"method": "r²SCAN+rVV10", "program": "our DFT code", "energy_above_hull_meV_per_atom": 70, "magnetic_order": "none"}, "notes_on_the_results": {"notes": ["Part of Bi 6p lies far down, among the s bands, which pull its lower mark down to −9.7 eV, and can pull its centre too, which comes out at −4.18 eV, so neither is given as a value.", "Part of Sn 5p lies far down, among the s bands, which pull its lower mark down to −10.8 eV, and can pull its centre too, which comes out at −4.07 eV, so neither is given as a value.", "Within 1.5 eV of the Fermi level the density of states, per eV and atom and averaged over about 0.1 eV, is highest (0.84) at the lower end of that range. Within 1.5 eV of the Fermi level it is lowest (0.082) at −0.30 eV."]}, "run_times": {"this_property": ["Our DFT code, r²SCAN+rVV10 single point with density of states (12 atoms, 128 k-points, 840-point k-mesh for the density of states): 69 s on 16 vCPUs (AMD EPYC)."]}}